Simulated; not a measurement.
{"formula": "Ca2Rh3Sn5", "space_group": "Cmc2_1", "property": "orbital make-up of the electronic states", "method": {"name": "r²SCAN, with Löwdin's projections of the states", "program": "our DFT code", "known_error": "In our tests on 61 crystals, our DFT code and VASP agreed within 0.05 eV on a centre and 1 point on a share nine times in ten, but another choice of orbitals often changes a share by 10 to 60% of itself, and typically moves a centre by 0.1 eV, or by 0.3 for an early metal's d and 0.7 for a metal's p."}, "notes": ["Our DFT code projects the states on free atoms' orbitals, made orthogonal by Löwdin's method, and our own script averages over energy, so counts and shares are approximate.", "A shell's centre is the mean energy of the middle 80% of its filled states, over all its element's atoms, and its marks are the means around their 10% and 90% points. Its count includes its share of the bonds, so a formally empty shell has one too.", "Energies are from the Fermi level, and states are counted down to −12 eV, or −17 for Sn 5s and Sn 5p. A shell may have gaps between its marks, so its centre is a mean and needn't be a level. Weight in a distant band can pull a mark far out, and the centre too.", "Densities of states are of both spins, and are converged to about 5%, except beside narrow peaks and in dips. Those at the Fermi level are averaged over about 0.1 eV, so beside a steep edge they take in its tail.", "The rest of the states lies in shells that aren't named, such as most elements' outer s, or in no orbital, as between the atoms. Most metals' empty p shells aren't projected on, so their neighbours' counts and shares take in part of that weight.", "The empty d shell of Ca is projected on for the shares, and not for the counts.", "The d shell of Ca is wide enough to take in part of the neighbours' states, so its weight at the Fermi level can be too high.", "These states are calculated without spin–orbit coupling, which would split Sn 5p."], "structure": {"cell": {"a": 4.468, "b": 26.457, "c": 7.191}, "sites": [["Ca", "4a", 0, 0.0225, 0], ["Ca", "4a", 0, 0.3266, 0.0316], ["Rh", "4a", 0, 0.1059, 0.7474], ["Rh", "4a", 0, 0.2764, 0.5399], ["Rh", "4a", 0, 0.4486, 0.785], ["Sn", "4a", 0, 0.0972, 0.3728], ["Sn", "4a", 0, 0.2052, 0.8267], ["Sn", "4a", 0, 0.2099, 0.2485], ["Sn", "4a", 0, 0.3784, 0.4985], ["Sn", "4a", 0, 0.4517, 0.1682]], "relaxed_in": "r²SCAN", "starting_structure": "a calculated one from the Alexandria database"}, "values": {"filled_shells": {"Rh 4d": {"electrons_per_atom": 8.6, "centre_eV": -2.33, "lower_mark_eV": -4.0, "upper_mark_eV": -1.0}, "Sn 5s": {"electrons_per_atom": 1.5, "centre_eV": -7.52, "lower_mark_eV": -9.6, "upper_mark_eV": -2.8}, "Sn 5p": {"electrons_per_atom": 2.8, "centre_eV": -3.02, "lower_mark_eV": -6.5, "upper_mark_eV": -0.6}}, "states_at_the_fermi_level_per_eV_per_atom": 0.54, "mean_states_per_eV_per_atom_in_ranges_from_the_fermi_level": {"−1.5 to 0 eV": 0.62, "−0.3 to 0 eV": 0.53, "0 to 0.3 eV": 0.52, "0 to 1.5 eV": 0.31}, "shares_at_the_fermi_level_percent": {"Sn 5p": 41, "Rh 4d": 32, "Ca 3d": 14, "Sn 5s": 7, "the rest": 6}, "states_at_the_fermi_level_per_eV_per_atom_of_its_element": {"Ca 3d": 0.37, "Rh 4d": 0.57, "Sn 5s": 0.071, "Sn 5p": 0.44}}, "ground_state": {"method": "r²SCAN", "program": "our DFT code", "energy_above_hull_meV_per_atom": 45, "magnetic_order": "none"}, "notes_on_the_results": {"notes": ["Within 1.5 eV of the Fermi level the density of states, per eV and atom and averaged over about 0.1 eV, is highest (0.75) at the lower end of that range. Within 1.5 eV of the Fermi level it is lowest (0.19) at +1.35 eV."]}, "run_times": {"this_property": ["Our DFT code, r²SCAN single point with density of states, 2 runs (20 atoms, 320 k-points, 2,025-point k-mesh for the density of states): 6.2 to 6.6 min each on 16 vCPUs (AMD EPYC).", "Of these, the runs added for the analysis of the shells (methods run: r²SCAN) used 99 vCPU-minutes.", "Of these, the runs added for the analysis of the Fermi level (methods run: r²SCAN) used 1.8 vCPU-hours.", "A calculation may also rest on runs that weren't added for it."]}}